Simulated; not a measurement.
{"formula": "Cs2PdPoO6", "space_group": "P-3m1", "property": "spin–orbit splittings at the band edges", "method": {"name": "r²SCAN with spin–orbit coupling", "program": "dft", "known_error": "In our tests on 11 semiconductors with no atom heavier than tellurium, r²SCAN's split-off energies were typically 5% under the measured ones (in Carrier and Wei, arXiv:cond-mat/0403409), while its gaps are usually too narrow, and its spin splittings have had only one test against measurement (Sakano et al., arXiv:1205.3005)."}, "notes": ["The bands, and so the gap, were made self-consistent with spin–orbit coupling, with no atom moved.", "The crystal has an inversion, which with time reversal keeps every level twofold, so no band's spins are split.", "The remaining notes are on the crystal's structure and ground state.", "Nearly all the compounds of Po from which the hull is built are copies of like elements' compounds, so a missing competing phase is likelier than usual.", "In our tests on compounds of Rh, Ir, Pd, Pt or Au with oxygen or a halogen, the gap in r²SCAN was typically 30 to 50% narrower than HSE06's, which may itself be too wide."], "values": {"r²SCAN_gap_without_the_coupling_eV": 2.17, "r²SCAN_gap_with_the_coupling_eV": 2.18, "valence_top_at": "Γ", "conduction_bottom_at": "Γ", "valence_spin_splitting_meV": 0, "valence_spin_splitting_coefficient_α_eV_Å": 0, "conduction_spin_splitting_meV": 0, "conduction_spin_splitting_coefficient_α_eV_Å": 0}, "structure": {"cell": {"a": 6.496, "c": 5.538}, "sites": [["Cs", "2d", "1/3", "2/3", 0.1708], ["Pd", "1a", 0, 0, 0], ["Po", "1b", 0, 0, 0.5], ["O", "6i", 0.1345, 0.8655, 0.7578]], "relaxed_in": "r²SCAN", "starting_structure": "a guess, made by putting other elements into another crystal's structure, with its cell estimated from like compounds, by learned potentials and a fit to DFT's volumes"}, "ground_state": {"method": "r²SCAN", "program": "dft", "energy_above_hull_meV_per_atom": 3, "magnetic_order": "none"}, "notes_on_the_results": {"notes": ["Without the coupling, the valence edge at Γ has three levels within 77 meV. With it, the second pair of levels there lies 37 meV lower than the first, and the third 105 meV lower. The closest fit to one threefold level has a split-off energy of 49 meV, with the reverse of the coupling's sign in p orbitals. That doesn't count as a value, since unrelated levels can fit so small an energy by chance.", "Without the coupling, the conduction edge isn't a threefold level that lies clear of the other bands, so it gets no split-off energy."]}, "run_times": {"this_property": ["r²SCAN+SOC single point with band energies (10 atoms, 48 k-points, with a search for the band edges over many further k-points): 81 s on 16 vCPUs (Intel Xeon)."]}}